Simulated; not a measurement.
{"formula": "K4NpO2(SO4)2Cl", "space_group": "P2/c", "property": "band gap", "method": {"name": "HSE06, without phonons or spin–orbit coupling", "program": "dft", "known_error": "We have no test on such magnets, and in our tests on four magnetic dioxides of actinides HSE06 missed the measured gap by 0.3 eV on average."}, "notes": ["Spin–orbit coupling, which is left out, splits a partly filled f shell, and may change this gap markedly.", "Coordinates of k are in the reciprocal axes of the conventional cell.", "The remaining notes are on the crystal's structure and ground state.", "A partly filled 5f shell has several states in r²SCAN, and a calculation can end in one that is up to 0.1 eV per atom above the lowest, with another gap and another ranking of the magnetic orders.", "The ground state's moments on neptunium are the spins alone, without the orbital moments that spin–orbit coupling brings. The real moments on neptunium, and their order, may be quite different, or they may vanish.", "r²SCAN puts the filled 5f levels of neptunium too high and the empty ones too low, so the real gap may be much wider than r²SCAN's, as it was by 1.5 to 2 eV in our tests of three dioxides.", "r²SCAN can choose the wrong magnetic order, or give one to a crystal that really has none."], "caution": "Some of these results are doubtful; see the notes after them.", "values": {"band_gap_eV": 4.09, "gap_type": "direct", "valence_top_at": "zone-boundary point k = (0, 0.5, 0.5)", "conduction_bottom_at": "zone-boundary point k = (0, 0.5, 0.5)", "least_direct_gap_eV": 4.09, "band_gap_with_spin_orbit_eV": null}, "structure": {"cell": {"a": 10.042, "b": 4.526, "c": 15.533, "beta": 115.49}, "sites": [["K", "4g", 0.1659, 0.2341, 0.1067], ["K", "4g", 0.4351, 0.2293, 0.8712], ["Np", "2e", 0, 0.7405, 0.25], ["S", "4g", 0.2033, 0.3468, 0.4319], ["Cl", "2f", 0.5, 0.266, 0.25], ["O", "4g", 0.0847, 0.2322, 0.3389], ["O", "4g", 0.154, 0.261, 0.717], ["O", "4g", 0.1709, 0.2566, 0.5114], ["O", "4g", 0.1892, 0.3254, 0.9202], ["O", "4g", 0.3497, 0.2529, 0.4439]], "relaxed_in": "r²SCAN", "starting_structure": "a calculated one from the Materials Project"}, "ground_state": {"method": "r²SCAN", "program": "dft", "energy_above_hull_meV_per_atom": 0, "band_gap_eV": 1.81, "band_gap_with_spin_orbit_eV": 1.69, "magnetic_order": "ferromagnetic", "kind_of_order_is_decided_in_this_method": false}, "notes_on_the_results": {"notes": ["Both edges belong to the majority spin.", "The conduction bands are as low at the zone-boundary point k = (0.5, 0, 0), to within 0.01 eV.", "HSE06's state is the lower of two that were found with the d or f orbitals filled differently, by 3 meV per atom.", "HSE06 with spin–orbit coupling isn't set up here for magnets. The change that the coupling makes in r²SCAN would leave a gap of 3.97 eV, but what it does to this partly filled shell there needn't hold in HSE06.", "The remaining notes are on the crystal's structure and ground state.", "The magnetic order is undecided, since the lowest states are too close to rank with confidence.", "A run with spin–orbit coupling can settle in several states, so it was started both afresh and from the saved density of a run without the coupling. The start from the density gives the values with the coupling, since it ended 21 meV per Np atom below the fresh start, which had a gap of 1.60 eV. These starts can't rule out a still lower state. Each run that read the density was on the DFT code, and its time includes a repeat of the run that saved it."]}, "run_times": {"this_property": ["HSE06 single point with band energies, 2 runs (36 atoms, 12 k-points, bands at 7 k-points, spin-polarised): 11 to 23 min each on 32 vCPUs (AMD EPYC).", "PBEsol+U single point, 2 runs (36 atoms, 6 k-points, spin-polarised): 43 to 83 s each on 4 vCPUs (AMD EPYC).", "PBEsol+U single point (36 atoms, 6 k-points, spin-polarised): 67 s on 16 vCPUs (AMD EPYC).", "PBEsol+U search for the lowest filling of the orbitals (36 atoms, 6 k-points, spin-polarised, light settings): 11 min on 4 vCPUs (AMD EPYC).", "Together these used 20 vCPU-hours."]}}